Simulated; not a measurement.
{"material": "amorphous Al₅₉Si₄₁ oxynitride with 27% N", "family": "amorphous high-κ oxides", "design": {"base": "Al", "second": "Si", "second_percent": 41, "third": null, "third_percent": 0, "fourth": null, "fourth_percent": 0, "nitrogen": 27}, "nominal_atomic_percent": {"Al": 23.58, "N": 16.21, "O": 43.83, "Si": 16.39}, "method": "One cell of this glass, which learned potentials quenched from the melt and DFT then relaxed. One cell's values scatter about the glass's. Springs kept the hot anions from pairing. So fast a quench leaves more disorder than a real glass has, and the composition may really crystallise or unmix. VASP then calculated the cells in r²SCAN+rVV10 at one k-point, without spin. A cell counts as relaxed if no force is over 0.15 eV/Å. A learned potential proposes how the ions follow a strain or a field, and directions in which it slides are pinned. That can leave one cell's modulus a fifth too high. The moduli are Voigt's averages, an upper bound. Neighbours are counted within 1.32 times the cation's usual distance to its three nearest anions, and their means are over the cations. The mean bond length averages each kind of bond's median. The formation energy is from the elements' crystals and molecules, whose runs had their own cutoff and k-meshes, with no correction. The electrons' responses are plain r²SCAN's. The spectrum is of independent electrons on a finer mesh, with the empty bands raised by HSE06's shift. Tauc's line is fitted where α is 30,000 to 200,000 per cm, and no gap is given where it ends well below the cells' lowest transitions. The index is at 633 nm, from ε∞ in a finite field, with that spectrum's dispersion.", "check_against_measurements": {"summary": "Against measurements on dense films and bulk glasses of oxides and oxynitrides, this method's mean error, and its root-mean-square error in a change, were: density 1% low and 5% (45 cases); Young's modulus 18% low and 21% (29 cases); index 1% high and 3% (34 cases); dielectric constant κ 3% low and 37% (76 cases); Tauc gap 13% low and 23% (31 cases, and 1 with no value). Over amorphous materials of all sorts, they were 1% high and 2% for 50 bond lengths, and 1% high and 13% for 53 coordination numbers. No formation energy or thermal conductivity was compared.", "properties": {"density": {"bar": "met", "least_change_taken_as_resolved": "12%"}, "Young's modulus": {"bar": "missed, with an error in a change of 21% (23% among films), against a bar of 11% and 64% for predicting no change", "least_change_taken_as_resolved": "26%"}, "refractive index": {"bar": "missed, with an error in a change of 4.1% among films, against a bar of 3.5% and 19% for predicting no change", "least_change_taken_as_resolved": "7%"}, "dielectric constant κ": {"bar": "missed, with an error in a change of 37% (45% among films), against a bar of 15% and 90% for predicting no change", "least_change_taken_as_resolved": "57%"}, "Tauc gap": {"bar": "missed, with an error in a change of 23%, against a bar of 9% and 39% for predicting no change", "least_change_taken_as_resolved": "26%"}, "mean bond length": {"bar": "missed, with an error in a change of 2.7% among films, against a bar of 2% and 22% for predicting no change", "least_change_taken_as_resolved": "4%"}, "mean coordination number": {"bar": "missed, with an error in a change of 13% (15% among films), against a bar of 10% and 69% for predicting no change", "least_change_taken_as_resolved": "17%"}}}, "atoms_in_the_cell": {"Al": 24, "N": 16, "O": 44, "Si": 16}, "density_g_per_cm3": 2.967, "youngs_modulus_gpa": 145.05, "mean_coordination": 4.15, "mean_bond_length_angstrom": 1.768, "formation_energy_ev_per_atom": -2.549, "static_dielectric_constant": 8.147, "refractive_index": 1.743, "tauc_gap_ev": 5.595, "bulk_modulus_gpa": 101.146, "shear_modulus_gpa": 57.515, "electronic_dielectric_constant": 2.982, "hse06_gap_between_levels_at_gamma_ev": 4.774, "failures": [], "structure_from_the_learned_potential": {"cubic_cell_side_angstrom": 10.435, "positions_angstrom": {"Al": [[6.133, 1.127, 2.485], [4.583, 7.215, 2.392], [3.793, 1.818, 4.44], [4.371, 6.471, 8.293], [8.805, 7.297, 8.32], [5.446, 9.228, 7.364], [2.163, 1.762, 2.513], [7.355, 3.223, 0.841], [7.014, 1.472, 5.127], [3.456, 4.788, 3.265], [6.548, 8.956, 4.29], [5.608, 3.407, 8.81], [8.865, 9.972, 3.383], [4.551, 1.503, 7.141], [2.464, 7.979, 10.382], [10.285, 1.861, 8.077], [1.152, 4.138, 0.975], [1.02, 10.268, 4.848], [2.063, 7.895, 2.719], [3.824, 5.212, 0.131], [2.518, 2.97, 8.996], [6.722, 8.812, 1.207], [1.177, 0.931, 0.238], [4.044, 10.159, 1.631]], "N": [[7.167, 0.248, 3.718], [0.192, 5.207, 10.297], [9.843, 5.713, 4.576], [8.234, 8.018, 4.325], [6.317, 0.294, 8.178], [5.746, 0.072, 0.893], [1.593, 4.079, 7.87], [8.304, 8.812, 7.218], [9.943, 5.952, 7.599], [4.988, 4.37, 4.402], [9.43, 7.763, 10.029], [3.456, 8.422, 1.508], [3.329, 6.751, 3.886], [3.342, 2.855, 6.106], [5.236, 5.095, 9.422], [0.806, 2.387, 1.38]], "O": [[6.576, 2.293, 9.915], [4.138, 5.69, 6.567], [3.893, 10.283, 7.4], [1.705, 5.983, 5.841], [9.339, 6.504, 2.089], [0.614, 1.966, 6.511], [2.151, 1.045, 4.146], [5.246, 1.36, 5.485], [7.403, 6.359, 8.674], [7.713, 9.804, 10.09], [7.379, 3.099, 4.663], [10.004, 0.826, 3.025], [1.203, 3.755, 4.88], [9.566, 3.35, 8.642], [6.312, 3.02, 2.325], [1.491, 9.974, 6.504], [9.635, 3.552, 3.05], [2.66, 0.677, 1.153], [1.18, 7.377, 1.156], [3.104, 7.931, 6.704], [8.466, 9.134, 1.786], [2.721, 3.857, 0.12], [2.184, 9.021, 9.006], [4.487, 0.749, 3.05], [7.302, 5.477, 3.404], [5.719, 3.536, 7.065], [3.097, 6.514, 9.618], [9.653, 10.028, 5.037], [7.46, 4.853, 0.441], [4.221, 5.536, 1.795], [5.146, 7.957, 8.449], [3.263, 3.016, 3.064], [1.39, 1.611, 9.109], [0.048, 10.135, 0.448], [5.896, 8.319, 2.781], [9.238, 0.572, 8.556], [8.498, 2.012, 1.244], [8.038, 1.078, 6.401], [6.257, 7.225, 0.565], [4.158, 2.353, 8.73], [5.656, 8.854, 5.707], [1.438, 4.893, 2.622], [0.025, 7.863, 5.982], [1.229, 8.981, 3.673]], "Si": [[0.286, 4.492, 3.802], [8.034, 0.048, 7.611], [0.062, 4.683, 8.599], [2.548, 9.322, 7.452], [9.775, 2.161, 2.201], [6.534, 4.064, 3.739], [6.672, 5.974, 10.018], [6.507, 0.551, 9.847], [3.089, 6.745, 5.601], [4.599, 4.107, 6.023], [9.178, 9.284, 0.263], [0.126, 6.272, 6.07], [8.632, 6.466, 3.589], [10.156, 6.646, 0.653], [1.637, 3.199, 6.361], [9.097, 8.656, 5.723]]}}, "structure_relaxed_by_dft": {"cubic_cell_side_angstrom": 10.426, "positions_angstrom": {"Al": [[6.122, 1.126, 2.487], [4.574, 7.211, 2.401], [3.787, 1.802, 4.445], [4.336, 6.488, 8.275], [8.804, 7.287, 8.311], [5.445, 9.217, 7.368], [2.175, 1.758, 2.505], [7.35, 3.225, 0.839], [7.023, 1.473, 5.124], [3.444, 4.786, 3.262], [6.536, 8.954, 4.287], [5.615, 3.41, 8.798], [8.864, 9.962, 3.379], [4.569, 1.499, 7.138], [2.451, 7.978, 10.382], [10.275, 1.853, 8.064], [1.159, 4.136, 0.98], [1.007, 10.265, 4.833], [2.049, 7.884, 2.724], [3.818, 5.217, 0.133], [2.524, 2.965, 8.991], [6.715, 8.8, 1.207], [1.186, 0.914, 0.223], [4.036, 10.144, 1.63]], "N": [[7.165, 0.247, 3.715], [0.183, 5.191, 10.294], [9.829, 5.708, 4.569], [8.222, 8.012, 4.319], [6.305, 0.308, 8.168], [5.736, 0.076, 0.89], [1.591, 4.068, 7.865], [8.303, 8.801, 7.218], [9.944, 5.949, 7.598], [4.985, 4.381, 4.398], [9.423, 7.757, 10.02], [3.445, 8.412, 1.515], [3.325, 6.766, 3.888], [3.342, 2.842, 6.098], [5.224, 5.104, 9.401], [0.811, 2.376, 1.369]], "O": [[6.573, 2.294, 9.906], [4.131, 5.674, 6.565], [3.894, 10.273, 7.394], [1.702, 5.972, 5.837], [9.326, 6.497, 2.085], [0.605, 1.956, 6.495], [2.146, 1.037, 4.137], [5.256, 1.37, 5.477], [7.404, 6.346, 8.65], [7.705, 9.798, 10.079], [7.38, 3.096, 4.647], [9.992, 0.836, 3.037], [1.2, 3.748, 4.873], [9.552, 3.338, 8.631], [6.298, 3.019, 2.317], [1.498, 9.95, 6.481], [9.634, 3.561, 3.022], [2.673, 0.684, 1.136], [1.175, 7.363, 1.159], [3.109, 7.895, 6.75], [8.454, 9.128, 1.788], [2.72, 3.855, 0.121], [2.176, 9.037, 9.014], [4.477, 0.741, 3.052], [7.29, 5.478, 3.389], [5.725, 3.522, 7.056], [3.083, 6.518, 9.612], [9.637, 10.021, 5.037], [7.452, 4.851, 0.428], [4.217, 5.541, 1.797], [5.153, 7.955, 8.463], [3.261, 3.016, 3.069], [1.391, 1.608, 9.092], [0.049, 10.126, 0.466], [5.883, 8.315, 2.782], [9.237, 0.562, 8.56], [8.485, 2.004, 1.239], [8.035, 1.08, 6.408], [6.258, 7.221, 0.562], [4.163, 2.355, 8.719], [5.648, 8.85, 5.709], [1.454, 4.896, 2.623], [0.024, 7.853, 5.965], [1.189, 8.975, 3.652]], "Si": [[0.29, 4.494, 3.796], [8.032, 0.041, 7.613], [0.061, 4.674, 8.595], [2.546, 9.315, 7.454], [9.771, 2.158, 2.189], [6.523, 4.066, 3.732], [6.662, 5.974, 9.994], [6.502, 0.555, 9.841], [3.086, 6.737, 5.599], [4.601, 4.093, 6.013], [9.171, 9.275, 0.263], [0.123, 6.262, 6.065], [8.619, 6.464, 3.582], [10.144, 6.636, 0.65], [1.637, 3.188, 6.354], [9.086, 8.644, 5.717]]}}, "run_times": ["melt and quench on the learned potential PET-MAD-S 1.6 (with VASP's single points, to correct its pressure), 6 runs (98 to 100 atoms): 6,114 to 7,013 s each on 4 vCPUs (AMD EPYC).", "r²SCAN+rVV10 relaxation in VASP, 6 runs (98 to 100 atoms): 169 to 444 s each on 16 vCPUs (AMD EPYC, Intel Xeon).", "r²SCAN response to a field in VASP, 4 runs (100 atoms): 515 to 1,081 s each on 16 vCPUs (AMD EPYC, Intel Xeon).", "r²SCAN+rVV10 force constants in VASP, 4 runs (100 atoms): 372 to 564 s each on 16 vCPUs (AMD EPYC).", "r²SCAN+rVV10 elastic constants in VASP, 6 runs (98 to 100 atoms): 516 to 932 s each on 16 vCPUs (AMD EPYC, Intel Xeon).", "HSE06 levels in VASP, 4 runs (100 atoms): 73 to 157 s each on 16 vCPUs (AMD EPYC, Intel Xeon).", "r²SCAN optical spectrum in VASP, 4 runs (100 atoms): 465 to 658 s each on 16 vCPUs (AMD EPYC)."]}